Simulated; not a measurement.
{"formula": "Ba5CrN5", "space_group": "C2/m", "property": "lattice thermal conductivity", "of": {"temperature_K": 600}, "method": {"name": "the phonons' Boltzmann equation with three-phonon, four-phonon and isotope scattering, and wave-like tunnelling between branches, on forces from r²SCAN+rVV10", "program": "The DFT code, phono3py 4.13 and FourPhonon 1.3, with our own scripts for the force constants", "known_error": "In our test of r²SCAN near 300 K on 7 crystals with such strongly damped phonons, it was typically a factor of 1.4 from the measured value, and mostly too low."}, "notes": ["The crystal is taken as perfectly ordered, and any mixing of its elements on one kind of site, as in a solid solution, would usually lower the conductivity, and greatly if their masses differ widely.", "The conductivity is a mean over directions, for the perfect lattice as it is at 0 K, whether or not that survives to this temperature.", "The force constants were fitted to the forces in 70 randomly displaced supercells, without the long-range forces of Born charges, for which the crystal's gap in r²SCAN+rVV10 is too narrow.", "The strongest bonds set the cubic forces' share, which says little of a loosely held atom.", "The carriers' medians are weighted by the heat that each mode carries, and that of the free path needn't be the product of the other two. These medians follow whichever modes still carry the heat, so more scattering can raise them.", "The carriers' speed along a direction is only its part that way, and the figures that name no direction are of the mean.", "Branches are counted from the lowest at each wavevector.", "The phonons' mesh has 250 wavevectors, and a listed mode's share of the heat is that of all its equivalent wavevectors together. The modes nearest Γ also stand for the longer waves that the mesh misses, so their shares, and those of the lowest frequencies, depend on the mesh.", "Tunnelling between branches is in the conductivity, and is left out of the shares of the heat and of the medians.", "The grains' walls are taken to scatter every phonon. The values by axis within one grain have the bulk crystal's tunnelling.", "An element's sites are numbered in the order in which the structure lists them.", "Wavevectors q are in the reciprocal axes of the conventional cell."], "caution": "Some of these results are doubtful; see the notes after them.", "values": {"conductivity_W_per_m_K": 1.4, "conductivity_by_axis_W_per_m_K": {"a": 1.9, "b": 1.7, "c": 0.8}, "principal_conductivities_W_per_m_K": [0.71, 1.7, 1.9], "isotopically_pure_conductivity_W_per_m_K": 1.4, "conductivity_in_100_nm_grains_W_per_m_K": 1.1, "conductivity_by_axis_within_one_100_nm_grain_W_per_m_K": {"a": 1.4, "b": 1.4, "c": 0.63}, "frequency_below_which_heat_is_carried_in_100_nm_grains_cm-1": {"50%": 34, "90%": 107}, "percent_of_heat_by_the_lowest_three_branches_in_100_nm_grains": 79, "lattice_thermal_diffusivity_mm2_per_s": 0.89, "isochoric_heat_capacity_MJ_per_m3_K": 1.61, "heat_carriers": {"median_free_path_nm": 31, "median_speed_km_per_s": 2.1, "median_lifetime_ps": 12, "percent_of_heat_capacity_that_carries_half_the_heat": 0.66}, "heat_carriers_along_the_best_direction": {"median_speed_km_per_s": 1.9, "median_lifetime_ps": 12, "percent_of_heat_capacity_that_carries_half_the_heat": 0.4}, "heat_carriers_along_the_worst_direction": {"median_speed_km_per_s": 1.1, "median_lifetime_ps": 17, "percent_of_heat_capacity_that_carries_half_the_heat": 0.2}, "frequency_below_which_heat_is_carried_cm-1": {"50%": 30, "90%": 79}, "percent_of_heat_by_frequency_cm-1": {"0 to 25": 34, "25 to 50": 46, "50 to 75": 9, "75 to 100": 3, "100 to 125": 1, "125 to 150": 0, "150 to 175": 0, "175 to 200": 0, "200 to 225": 0, "225 to 250": 1, "over 250": 5}, "percent_of_heat_by_branch": {"1": 29, "2": 26, "3": 29, "4": 2, "5": 2, "6": 1, "7 to 66": 11}, "modes_that_carry_the_most_heat": [{"branch": 3, "at": "q = (0, 1/5, 0)", "equivalent_wavevectors": 2, "frequency_cm-1": 23, "speed_km_per_s": 3.9, "lifetime_ps": 27, "percent_of_heat": 3.1}, {"branch": 3, "at": "q = (1/5, 0, 0)", "equivalent_wavevectors": 2, "frequency_cm-1": 25, "speed_km_per_s": 3.7, "lifetime_ps": 23, "percent_of_heat": 2.9}, {"branch": 3, "at": "q = (1/5, 0, −1/5)", "equivalent_wavevectors": 2, "frequency_cm-1": 27, "speed_km_per_s": 3.5, "lifetime_ps": 21, "percent_of_heat": 2.6}, {"branch": 3, "at": "q = (1/5, 1/5, 0)", "equivalent_wavevectors": 4, "frequency_cm-1": 34, "speed_km_per_s": 3.6, "lifetime_ps": 13, "percent_of_heat": 2.5}, {"branch": 1, "at": "q = (1/5, 1/5, 0)", "equivalent_wavevectors": 4, "frequency_cm-1": 16, "speed_km_per_s": 2.1, "lifetime_ps": 38, "percent_of_heat": 2.5}, {"branch": 1, "at": "q = (1/5, 0, 0)", "equivalent_wavevectors": 2, "frequency_cm-1": 14, "speed_km_per_s": 2.1, "lifetime_ps": 57, "percent_of_heat": 2.4}, {"branch": 3, "at": "q = (1/5, 1/5, −1/5)", "equivalent_wavevectors": 4, "frequency_cm-1": 35, "speed_km_per_s": 3.4, "lifetime_ps": 11, "percent_of_heat": 2.1}, {"branch": 3, "at": "q = (0, 1/5, 1/5)", "equivalent_wavevectors": 4, "frequency_cm-1": 27, "speed_km_per_s": 2.7, "lifetime_ps": 17, "percent_of_heat": 2.0}], "heat_capacity_weighted_anharmonic_linewidth_percent_of_frequency": 5.8, "cubic_forces_at_classical_thermal_displacements_percent_of_harmonic": 21, "four_phonon_percent_of_heat_carrying_phonons_scattering": 9, "tunnelling_percent_of_conductivity": 16}, "structure": {"cell": {"a": 10.524, "b": 11.676, "c": 9.368, "beta": 111.1}, "sites": [["Ba", "4i", 0.0758, 0, 0.2019], ["Ba", "4i", 0.3363, 0, 0.0065], ["Ba", "4i", 0.3873, 0, 0.6157], ["Ba", "8j", 0.1705, 0.2647, 0.7562], ["Cr", "4g", 0, 0.2424, 0], ["N", "4i", 0.3496, 0, 0.3111], ["N", "8j", 0.0589, 0.3281, 0.1622], ["N", "8j", 0.1299, 0.1535, 0.9922]], "relaxed_in": "r²SCAN+rVV10", "starting_structure": "a calculated one from the Materials Project"}, "ground_state": {"method": "r²SCAN+rVV10", "program": "dft", "energy_above_hull_meV_per_atom": 0, "magnetic_order": "none"}, "notes_on_the_results": {"notes": ["The direction of the lowest principal value lies 5° from the normal to a and b.", "The conductivity would be 9% higher without four-phonon scattering, and unchanged in the relaxation-time approximation.", "Our own correction for the longest sound waves, which phono3py's mesh samples poorly, gives 14% of the conductivity.", "Tunnelling isn't calculated again for the mean values without four-phonon scattering, with one isotope of each element and in grains, but is held at 0.24 W/(m K).", "By the fitted force constants, the lowest optical mode at Γ is 67 cm⁻¹, moving the atoms mostly along b, with 96% of its kinetic energy on Ba (49% on Ba3 and 40% on Ba4); and the lowest mode of the waves that double the cell, at q = (0, 0, 1/2), is 15 cm⁻¹, moving the atoms mostly along b, with 84% of its kinetic energy on Ba (35% on Ba4 and 20% on Ba2). Under 40 cm⁻¹ the fit can be off by tens of cm⁻¹, and can hide a weak instability.", "At 600 K its phonons are strongly damped. Heat then also shifts their frequencies, which is left out, and can change the value by a third or more.", "A separate calculation of its harmonic spectrum, by frozen waves, found no imaginary mode at its own wavevectors.", "The remaining notes are on the crystal's structure and ground state.", "In r²SCAN+rVV10, a gap as narrow as this crystal's is often half the real one, or less."]}, "run_times": {"this_property": ["Drawing of randomly displaced supercells: 3 s on 4 vCPUs (AMD EPYC).", "r²SCAN+rVV10 single point, 74 runs: from 42 s (66 atoms, 18 k-points) to 3.5 min (110 atoms, 20 k-points) on 16 vCPUs (AMD EPYC), summing to 2.0 h.", "phono3py and FourPhonon, phonon Boltzmann transport with three-phonon scattering and randomly sampled four-phonon processes, after a fit of force constants to given forces (22 atoms, 250 three-phonon q-points): 4.0 min on 16 vCPUs (AMD EPYC).", "Together these used 34 vCPU-hours."]}}